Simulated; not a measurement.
{"subject": "A step of wet etching: the B–N bond of B(NH₂)₂–NHB(NH₂)₂, attacked in water by OH⁻, with 3 further water molecules", "context": "The cluster is a free molecule that stands for one site of boron nitride, with no lattice to hold it. The etchant is met in TMAH, KOH and ammonia baths. Clusters and etchants are crossed systematically, so this needn't be a workable etch, and one step's rate isn't a film's etch rate.", "cluster_smiles": "NB(N)[NH:2][B:1](N)N", "etchant_smiles": "[OH-:3]", "numbered_atoms": "1 is the centre, 2 leaves it, and 3 or an atom like it attacks. Protons on N, O, S and halogens are free to move, so the names are of the starting forms.", "total_charge": -1, "method": {"search": "A learned potential (OrbMol-v2), with a correction for the solvent that we fitted to DFT, searched at random for the complexes, intermediates and saddles, with protons passing directly or by way of the other molecules. It kept only paths on which the named etchant breaks the named bond, though a water may bind the centre too, and which leave the cluster's other bonds whole. So an attack by another of the molecules, on another bond or on a capping group may be faster. Most of that search ran on a quicker network that we taught to copy the potential, which then refined the lowest. All structures are closed shells, so no path by way of radicals, or of the solid's own electrons and holes, was searched.", "structures_and_vibrations": "B3LYP-D4 in PySCF, in a C-PCM continuum of water with SMD's radii (but at least 2 Å for metals), then converged the lowest candidates, followed each saddle downhill to both its ends by relaxations in short steps, and gave the vibrations, by differences of its forces. Its basis is def2-SVP on H to F, and def2-TZVP on heavier atoms without the main groups' f functions, with diffuse functions on N, chalcogens and halogens. Every structure, vibration and energy here is from DFT or beyond. ", "energies": "Final energies are single points by PySCF, in the def2-TZVPD basis with density fitting, in SMD's continuum of water at 25 °C, with SMD18's radii for Br and I and at least 2 Å for each metal. Elements past Kr have def2's scalar-relativistic core potentials, and there is no other relativity, no spin–orbit coupling and no counterpoise correction. The second continuum is C-PCM, with 1.2 times the van der Waals radii (1.32 Å for H, and at least 2.4 Å for metals) and no surface tensions. The values in a vacuum are on the same structures. There most ions with two or more negative charges don't bind their last electrons, which only the basis holds in. CCSD(T) is a composite estimate of its basis limit in a vacuum, with ωB97M-V's solvation energy added: Hartree–Fock in quadruple zeta, MP2's correlation extrapolated from triple and quadruple zeta (both by PySCF), and Psi4's DLPNO-CCSD(T) less its local MP2 in triple zeta, with its normal cut-offs, but for a tight one on pairs and looser ones on triples. The bases are jun-cc-pV(n+d)Z for H, B to F and Al to Cl, cc-pwCVnZ for the d block, and aug-cc-pwCVnZ less its highest diffuse shell for the heavier p block, with core potentials from Cu on. The d block's outer cores and the heavier p block's d shells are correlated, and other cores are frozen. On 14 small reactions of ours, the local approximation was 0.014 eV (0.6% of their mean size) from canonical CCSD(T) on average, and at most 0.04 eV (3%), and bound every complex a little too weakly.", "charges_and_bond_orders": "Charges, Wiberg's bond orders (both in intrinsic atomic orbitals) and frontier levels are ωB97M-V's in SMD. Atoms are numbered by their lines in that point's own structure, and angles are in degrees.", "free_energies": "A free energy adds to each method's energy the zero-point and thermal terms of a rigid rotor and harmonic oscillator, with Grimme's free-rotor entropy for soft modes, at 1 mol/L. Each state is the lowest arrangement that was found for it, with no symmetry number or entropy of conformers, so values are for one bond. Changes of conformer and of hydrogen bonds, the moves of protons away from an intermediate's centre or within the reactants' and products' complexes, and a metal's uptake of water are all taken to be fast.", "barriers_and_rates": "The barrier is the largest rise in free energy along the path, from the separate reactants, their complex, or any intermediate that is reached before that rise's top. B3LYP-D4, with estimated thermal terms, judges which minima off the path are so reached. But where such a minimum seemed deep enough to raise the barrier, and its way in lay within about 30 kJ/mol of that top, ωB97M-V at 25 °C settles it for all methods. Every method's barrier is along the path that is lowest by ωB97M-V, which needn't be its own lowest. Rates are Eyring's, with no tunnelling or recrossing. The continuum is that of pure water at 25 °C at every temperature, which is a rough stand-in for a hot or concentrated bath, and its own entropy is counted in the energy. Bringing molecules together costs a gas's entropy here, so a barrier from the separate reactants probably grows too fast with temperature, by roughly 15 kJ/mol in 100 K, and these rates give no reliable activation energy."}, "known_errors": "These calculations missed their check against measurements, in every method. On 31 measured rates of molecules in water, ωB97M-V's barriers are 13 kJ/mol (17%) off on average, which is over a hundredfold in rate. It orders 49 of 53 clearly different pairs of molecules' rates rightly, but its differences are about as far off as the measured ones are large. Against 19 etch rates of Si, Ge and their compounds, each taken as one site's barrier, it's 27 kJ/mol (30%) off, and orders only 16 of 21 clear pairs rightly, so it doesn't predict selectivities. Its 22 activation energies are 30 kJ/mol (51%) too low on average. No molecule tested an oxidation, fluoride's attack on Si, or any bond of Si or Ge but Si–O, and nothing tested HfO₂, ZrO₂, a low-k film or any III–V compound but AlN. Water's own path also runs in such a bath, so a barrier above water's doesn't mean that this etchant slows the step. In our own tests, three new searches in place of the one, with an earlier and less thorough way of following them up, moved 102 barriers by 4 kJ/mol (6%) on average, 13 of them by over 10, and by at most 26. Converging and vibrating the structures again in a triple-zeta basis on every atom moved 21 smaller cases' barriers by 1.2 kJ/mol (1.4%) on average, and by at most 4. The forces leave out the grid's response. Adding it, on a finer grid, moved 34 structures' free energies by 0.3 kJ/mol on average (0.4% of a typical barrier), and by at most 3.", "separate_reactants": {"about": "The zero of every level is the cluster alone at 1 mol/L, and the etchant together with its waters at 1 mol/L, each in the continuum.", "cluster": {"centre": "B5", "centre's_charge": 0.74, "centre's_neighbours": [{"atoms": "B5–N4", "group": "NH(B), which leaves", "length_ang": 1.448, "bond_order": 0.99, "charge": -0.86, "hydrogen_bonds_accepted": 0}, {"atoms": "B5–N6", "group": "NH₂", "length_ang": 1.434, "bond_order": 1.1, "charge": -0.85, "hydrogen_bonds_accepted": 0, "angle_from_the_leaving_atom": 119}, {"atoms": "B5–N7", "group": "NH₂", "length_ang": 1.436, "bond_order": 1.08, "charge": -0.86, "hydrogen_bonds_accepted": 0, "angle_from_the_leaving_atom": 122}], "highest_filled_eV": -8.926, "lowest_empty_eV": 0.605}, "etchant_with_its_waters": {"molecules": "OH⁻ + 3 H₂O", "highest_filled_eV": -9.85}}, "mechanism": "associative: the centre takes a new group, and the bond breaks afterwards", "lowest_path_found": [{"point": "the reactants' complex", "molecules": "B₂H₉N₅ + OH⁻ + 3 H₂O", "free_energy_at_25_C_kJ_per_mol": {"ωB97M-V": 32.5, "PBE0-D3(BJ)": 28.3, "r²SCAN-D4": 26.4, "LC-ωPBE-D3(BJ)": 36.1, "CCSD(T)": 34.6, "ωB97M-V in C-PCM": 40.7}, "energy_without_thermal_terms_by_ωB97M-V_kJ_per_mol": -41.3, "centre": "B5", "centre's_charge": 0.75, "centre's_neighbours": [{"atoms": "B5–N4", "group": "NH(B), which leaves", "length_ang": 1.439, "bond_order": 1.02, "charge": -0.84, "hydrogen_bonds_accepted": 0}, {"atoms": "B5–N6", "group": "NH₂", "length_ang": 1.441, "bond_order": 1.07, "charge": -0.83, "hydrogen_bonds_accepted": 1, "angle_from_the_leaving_atom": 119}, {"atoms": "B5–N7", "group": "NH₂", "length_ang": 1.446, "bond_order": 1.04, "charge": -0.84, "hydrogen_bonds_accepted": 1, "angle_from_the_leaving_atom": 122}]}, {"point": "saddle 1", "what": "Between the two ends of its descents, B5–O8 forms.", "unstable_mode_per_cm": "257i", "that_mode_mostly_changes": ["B5–O8"], "free_energy_at_25_C_kJ_per_mol": {"ωB97M-V": 97.1, "PBE0-D3(BJ)": 99.0, "r²SCAN-D4": 92.4, "LC-ωPBE-D3(BJ)": 104.3, "CCSD(T)": 101.3, "ωB97M-V in C-PCM": 111.4}, "energy_without_thermal_terms_by_ωB97M-V_kJ_per_mol": 20.0, "centre": "B5", "centre's_charge": 0.73, "centre's_neighbours": [{"atoms": "B5–N4", "group": "NH(B), which leaves", "length_ang": 1.461, "bond_order": 0.96, "charge": -0.84, "hydrogen_bonds_accepted": 0}, {"atoms": "B5–N6", "group": "NH₂", "length_ang": 1.477, "bond_order": 0.97, "charge": -0.83, "hydrogen_bonds_accepted": 1, "angle_from_the_leaving_atom": 116}, {"atoms": "B5–N7", "group": "NH₂", "length_ang": 1.483, "bond_order": 0.94, "charge": -0.83, "hydrogen_bonds_accepted": 1, "angle_from_the_leaving_atom": 120}, {"atoms": "B5–O8", "group": "OH", "length_ang": 2.19, "bond_order": 0.26, "charge": -1.01, "hydrogen_bonds_accepted": 1, "angle_from_the_leaving_atom": 101}]}, {"point": "intermediate 1", "what": "an adduct", "molecules": "B₂H₁₀N₅O⁻ + 3 H₂O", "free_energy_at_25_C_kJ_per_mol": {"ωB97M-V": 58.1, "PBE0-D3(BJ)": 54.9, "r²SCAN-D4": 51.7, "LC-ωPBE-D3(BJ)": 59.8, "CCSD(T)": 57.0, "ωB97M-V in C-PCM": 60.8}, "energy_without_thermal_terms_by_ωB97M-V_kJ_per_mol": -21.7, "centre": "B5", "centre's_charge": 0.75, "centre's_neighbours": [{"atoms": "B5–N4", "group": "NH(B), which leaves", "length_ang": 1.53, "bond_order": 0.81, "charge": -0.86, "hydrogen_bonds_accepted": 0}, {"atoms": "B5–N6", "group": "NH₂", "length_ang": 1.552, "bond_order": 0.82, "charge": -0.85, "hydrogen_bonds_accepted": 1, "angle_from_the_leaving_atom": 109}, {"atoms": "B5–N7", "group": "NH₂", "length_ang": 1.575, "bond_order": 0.75, "charge": -0.84, "hydrogen_bonds_accepted": 1, "angle_from_the_leaving_atom": 111}, {"atoms": "B5–O8", "group": "OH", "length_ang": 1.515, "bond_order": 0.76, "charge": -0.83, "hydrogen_bonds_accepted": 0, "angle_from_the_leaving_atom": 107}]}, {"point": "saddle 2", "what": "Between the two ends of its descents, H16 moves from O10 to N4.", "unstable_mode_per_cm": "1075i", "that_mode_mostly_changes": ["O10–H16", "N4–H16"], "free_energy_at_25_C_kJ_per_mol": {"ωB97M-V": 75.9, "PBE0-D3(BJ)": 69.4, "r²SCAN-D4": 63.5, "LC-ωPBE-D3(BJ)": 72.1, "CCSD(T)": 77.5, "ωB97M-V in C-PCM": 88.5}, "energy_without_thermal_terms_by_ωB97M-V_kJ_per_mol": 6.8, "centre": "B5", "centre's_charge": 0.76, "centre's_neighbours": [{"atoms": "B5–N4", "group": "NH₂(B), which leaves", "length_ang": 1.596, "bond_order": 0.68, "charge": -0.8, "hydrogen_bonds_accepted": 0}, {"atoms": "B5–N6", "group": "NH₂", "length_ang": 1.544, "bond_order": 0.82, "charge": -0.86, "hydrogen_bonds_accepted": 1, "angle_from_the_leaving_atom": 109}, {"atoms": "B5–N7", "group": "NH₂", "length_ang": 1.544, "bond_order": 0.82, "charge": -0.84, "hydrogen_bonds_accepted": 1, "angle_from_the_leaving_atom": 107}, {"atoms": "B5–O8", "group": "OH", "length_ang": 1.496, "bond_order": 0.8, "charge": -0.83, "hydrogen_bonds_accepted": 0, "angle_from_the_leaving_atom": 109}], "other_changing_bonds": [{"atoms": "N4–H16", "length_ang": 1.278, "bond_order": 0.42}, {"atoms": "O10–H16", "length_ang": 1.245, "bond_order": 0.41}]}, {"point": "intermediate 2", "what": "an adduct", "molecules": "B₂H₁₁N₅O + OH⁻ + 2 H₂O", "free_energy_at_25_C_kJ_per_mol": {"ωB97M-V": 67.7, "PBE0-D3(BJ)": 66.4, "r²SCAN-D4": 62.6, "LC-ωPBE-D3(BJ)": 67.5, "CCSD(T)": 69.9, "ωB97M-V in C-PCM": 80.5}, "energy_without_thermal_terms_by_ωB97M-V_kJ_per_mol": -16.8, "centre": "B5", "centre's_charge": 0.77, "centre's_neighbours": [{"atoms": "B5–N4", "group": "NH₂(B), which leaves", "length_ang": 1.665, "bond_order": 0.57, "charge": -0.72, "hydrogen_bonds_accepted": 0}, {"atoms": "B5–N6", "group": "NH₂", "length_ang": 1.527, "bond_order": 0.85, "charge": -0.87, "hydrogen_bonds_accepted": 1, "angle_from_the_leaving_atom": 106}, {"atoms": "B5–N7", "group": "NH₂", "length_ang": 1.526, "bond_order": 0.87, "charge": -0.86, "hydrogen_bonds_accepted": 1, "angle_from_the_leaving_atom": 108}, {"atoms": "B5–O8", "group": "OH", "length_ang": 1.479, "bond_order": 0.82, "charge": -0.81, "hydrogen_bonds_accepted": 0, "angle_from_the_leaving_atom": 106}]}, {"point": "saddle 3", "what": "Between the two ends of its descents, B5–N4 breaks.", "unstable_mode_per_cm": "271i", "that_mode_mostly_changes": ["N4–B5"], "free_energy_at_25_C_kJ_per_mol": {"ωB97M-V": 73.1, "PBE0-D3(BJ)": 75.3, "r²SCAN-D4": 66.8, "LC-ωPBE-D3(BJ)": 80.4, "CCSD(T)": 79.0, "ωB97M-V in C-PCM": 76.7}, "energy_without_thermal_terms_by_ωB97M-V_kJ_per_mol": -1.8, "centre": "B5", "centre's_charge": 0.79, "centre's_neighbours": [{"atoms": "B5–N4", "group": "NH₂(B), which leaves", "length_ang": 2.06, "bond_order": 0.28, "charge": -0.78, "hydrogen_bonds_accepted": 0}, {"atoms": "B5–N6", "group": "NH₂", "length_ang": 1.471, "bond_order": 0.99, "charge": -0.88, "hydrogen_bonds_accepted": 0, "angle_from_the_leaving_atom": 104}, {"atoms": "B5–N7", "group": "NH₂", "length_ang": 1.501, "bond_order": 0.89, "charge": -0.87, "hydrogen_bonds_accepted": 1, "angle_from_the_leaving_atom": 101}, {"atoms": "B5–O8", "group": "OH", "length_ang": 1.415, "bond_order": 0.94, "charge": -0.8, "hydrogen_bonds_accepted": 0, "angle_from_the_leaving_atom": 99}]}, {"point": "the products' complex", "molecules": "BH₆N₃ + BH₄N₂O⁻ + 3 H₂O", "free_energy_at_25_C_kJ_per_mol": {"ωB97M-V": -2.4, "PBE0-D3(BJ)": -2.1, "r²SCAN-D4": -8.5, "LC-ωPBE-D3(BJ)": 3.7, "CCSD(T)": -0.8, "ωB97M-V in C-PCM": 3.6}, "energy_without_thermal_terms_by_ωB97M-V_kJ_per_mol": -73.6, "centre": "B5", "centre's_charge": 0.74, "centre's_neighbours": [{"atoms": "B5–N4", "group": "NH₂(B), which leaves", "length_ang": 3.53, "bond_order": 0, "charge": -0.85, "hydrogen_bonds_accepted": 1}, {"atoms": "B5–N6", "group": "NH₂", "length_ang": 1.451, "bond_order": 1.02, "charge": -0.87, "hydrogen_bonds_accepted": 0}, {"atoms": "B5–N7", "group": "NH₂", "length_ang": 1.472, "bond_order": 0.95, "charge": -0.86, "hydrogen_bonds_accepted": 1}, {"atoms": "B5–O8", "group": "O", "length_ang": 1.348, "bond_order": 1.2, "charge": -0.88, "hydrogen_bonds_accepted": 3}], "imaginary_modes_counted_as_real_per_cm": ["57i"]}], "barrier": {"at_25_C_kJ_per_mol": {"ωB97M-V": 97.1, "PBE0-D3(BJ)": 99.0, "r²SCAN-D4": 92.4, "LC-ωPBE-D3(BJ)": 104.3, "CCSD(T)": 101.3, "ωB97M-V in C-PCM": 111.4}, "range_over_the_methods_kJ_per_mol": 19.0, "that_range_as_percent_of_ωB97M-V's_barrier": 20, "by_ωB97M-V_it_runs": "from the separate reactants to saddle 1", "its_parts_by_ωB97M-V_kJ_per_mol": {"energy_in_a_vacuum": 28.7, "the_continuum": -8.7, "zero_point_energy": 17.1, "thermal_enthalpy": -6.0, "minus_T_times_entropy": 66.0}, "the_same_rise_by_the_structures'_B3LYP-D4_kJ_per_mol": 101.2}, "rates": [{"celsius": 25, "barrier_by_ωB97M-V_kJ_per_mol": 97.1, "log10_of_the_rate_per_second_with_1_mol_per_L_of_etchant": {"ωB97M-V": -4.2, "PBE0-D3(BJ)": -4.6, "r²SCAN-D4": -3.4, "LC-ωPBE-D3(BJ)": -5.5, "CCSD(T)": -5.0, "ωB97M-V in C-PCM": -6.7}, "log10_of_the_dilute_rate_constant_from_the_separate_reactants_by_ωB97M-V_L_per_mol_s": -4.2}, {"celsius": 80, "barrier_by_ωB97M-V_kJ_per_mol": 109.0, "log10_of_the_rate_per_second_with_1_mol_per_L_of_etchant": {"ωB97M-V": -3.2, "PBE0-D3(BJ)": -3.5, "r²SCAN-D4": -2.5, "LC-ωPBE-D3(BJ)": -4.3, "CCSD(T)": -3.9, "ωB97M-V in C-PCM": -5.4}}], "net_reaction": {"about": "That bond's reaction with the neutral reagent, between separate molecules in the continuum with no explicit water, each at 1 mol/L but for water, which is pure. Against eight measured equilibria, ωB97M-V's net reactions are 28 kJ/mol (109%) too favourable for the four in which HF replaces a borate's OH, and 6 (47%) off on average for the rest.", "smiles": "NB(N)NB(N)N + O >> NB(N)N + NB(N)O", "free_energy_at_25_C_kJ_per_mol": {"ωB97M-V": -46.8, "PBE0-D3(BJ)": -45.0, "r²SCAN-D4": -47.7, "LC-ωPBE-D3(BJ)": -47.4, "CCSD(T)": -43.5, "ωB97M-V in C-PCM": -50.6}, "energy_without_thermal_terms_by_ωB97M-V_kJ_per_mol": -21.9}, "other_saddles_or_held_points": {"about": "These are the structures' own B3LYP-D4 energies, with no thermal terms, above the reactants' complex. None is on the paths above.", "list": [{"between": ["intermediate 1", "an adduct"], "is_a_saddle": true, "energy_kJ_per_mol": 27.2, "changing_bonds_ang": ["N–H 1.40", "O–H 1.14"]}, {"between": ["intermediate 2", "an adduct"], "is_a_saddle": true, "energy_kJ_per_mol": 50.6, "changing_bonds_ang": ["N–H 1.23", "O–H 1.29"]}, {"between": ["an adduct", "an adduct"], "is_a_saddle": true, "energy_kJ_per_mol": 56.5, "changing_bonds_ang": ["N–H 1.22", "O–H 1.30"]}]}, "starts_in_the_search": 8212, "series": ["B–NHB(NH₂)₂, with NH₂ or OH on the centre, in which what changes is the number of OH groups on the centre", "B(NH₂)₂–NHB(NH₂)₂ with each etchant"], "structures_ang": {"the separate cluster": ["N 0.406 -1.897 -0.592", "B -0.606 -0.896 -0.780", "N -1.677 -1.149 -1.700", "N -0.574 0.367 -0.072", "B 0.423 1.013 0.757", "N 0.056 2.185 1.498", "N 1.764 0.510 0.863", "H 0.322 -2.810 -1.028", "H 1.022 -1.903 0.212", "H -2.373 -0.453 -1.943", "H -1.787 -2.027 -2.196", "H -1.427 0.912 -0.179", "H -0.893 2.539 1.538", "H 0.712 2.712 2.063", "H 2.472 1.025 1.376", "H 2.160 -0.128 0.183"], "the reactants' complex": ["N -1.051 1.639 1.097", "B -0.459 0.614 1.919", "N -1.050 0.318 3.185", "N 0.670 -0.172 1.464", "B 1.634 0.003 0.410", "N 2.466 -1.110 0.025", "N 1.749 1.240 -0.329", "O 0.746 -2.536 -1.954", "O -1.477 -1.132 -2.178", "O -0.214 1.168 -2.526", "O -2.992 -0.206 -0.232", "H -0.621 1.963 0.239", "H -1.665 2.336 1.509", "H -1.888 0.775 3.527", "H -0.692 -0.397 3.808", "H 0.811 -1.024 2.004", "H 2.535 -1.925 0.628", "H 3.323 -0.951 -0.498", "H 2.577 1.370 -0.906", "H 1.488 2.112 0.123", "H 1.299 -2.026 -1.324", "H -0.707 0.294 -2.418", "H -1.976 -1.377 -2.970", "H -0.111 -2.007 -2.043", "H -2.435 -0.575 -0.991", "H 0.433 1.179 -1.788", "H -2.394 0.427 0.220"], "saddle 1": ["N -0.109 1.609 1.574", "B -1.194 0.737 1.162", "N -2.470 0.889 1.796", "N -1.003 -0.297 0.182", "B 0.180 -0.877 -0.450", "N -0.068 -1.724 -1.634", "N 1.458 -0.124 -0.464", "O 0.759 -2.369 1.044", "O 1.229 -0.678 2.956", "O 0.961 2.123 -1.972", "O -0.480 0.269 -3.592", "H -0.340 2.415 2.150", "H 0.623 1.840 0.910", "H -3.245 0.255 1.637", "H -2.676 1.627 2.459", "H -1.851 -0.826 -0.012", "H -0.900 -2.309 -1.579", "H 0.716 -2.311 -1.917", "H 2.212 -0.640 -0.917", "H 1.794 0.144 0.459", "H -0.084 -2.811 1.220", "H 0.827 0.151 2.621", "H 1.029 -1.360 2.215", "H 1.195 1.323 -1.400", "H 1.803 2.417 -2.351", "H -0.008 1.009 -3.154", "H -0.359 -0.480 -2.945"], "intermediate 1": ["N 1.689 2.166 0.844", "B 1.546 0.710 0.751", "N 2.668 -0.045 0.264", "N 0.298 0.096 1.050", "B -0.203 -1.292 0.647", "N -1.639 -1.493 1.202", "N -0.293 -1.438 -0.919", "O 0.779 -2.306 1.198", "O -3.206 0.474 0.155", "O -1.339 0.701 -1.955", "O 0.518 2.750 -1.726", "H 1.046 2.663 1.457", "H 2.626 2.555 0.927", "H 3.596 0.355 0.174", "H 2.656 -1.058 0.281", "H -0.450 0.748 1.271", "H -1.630 -1.484 2.225", "H -2.018 -2.407 0.941", "H -0.922 -0.207 -1.561", "H 0.647 -1.506 -1.317", "H -0.768 -2.301 -1.198", "H -2.661 -0.270 0.587", "H -2.677 0.678 -0.645", "H -1.617 0.494 -2.860", "H -0.136 2.017 -1.821", "H 0.950 2.586 -0.851", "H 0.542 -3.187 0.878"], "saddle 2": ["N -2.920 0.605 0.523", "B -1.547 0.931 0.324", "N -1.062 2.243 0.584", "N -0.616 -0.100 -0.195", "B 0.501 -0.741 0.748", "N 1.304 0.389 1.427", "N 1.394 -1.638 -0.135", "O -0.150 -1.670 1.723", "O -0.085 -3.175 -1.781", "O 0.441 0.806 -2.299", "O 2.231 1.991 -0.596", "H -3.290 -0.326 0.368", "H -3.616 1.276 0.829", "H -0.103 2.516 0.404", "H -1.650 2.993 0.929", "H -0.067 0.347 -1.259", "H 0.737 0.954 2.062", "H 2.053 -0.010 1.997", "H 0.478 -2.591 -1.152", "H 2.015 -2.210 0.441", "H 2.007 -1.078 -0.732", "H -1.164 -0.897 -0.526", "H -0.696 -2.556 -2.206", "H 0.853 0.051 -2.744", "H 1.650 1.625 -1.311", "H 1.950 1.431 0.198", "H -0.648 -1.166 2.380"], "intermediate 2": ["N -1.350 2.028 0.136", "B -1.661 0.663 0.323", "N -2.861 0.209 0.918", "N -0.644 -0.361 -0.115", "B 0.508 -0.806 1.003", "N 1.255 0.473 1.373", "N 1.431 -1.828 0.344", "O -0.231 -1.472 2.098", "O 1.118 -2.054 -2.431", "O 0.485 0.511 -2.643", "O 1.897 1.941 -0.916", "H -0.467 2.338 -0.256", "H -1.963 2.780 0.432", "H -3.086 -0.773 1.028", "H -3.584 0.837 1.253", "H -0.169 -0.037 -0.989", "H 0.670 1.139 1.882", "H 2.044 0.264 1.987", "H 1.243 -2.036 -1.438", "H 1.306 -2.761 0.736", "H 2.418 -1.594 0.459", "H -1.115 -1.234 -0.369", "H 0.836 -1.109 -2.620", "H -0.318 0.868 -3.048", "H 1.351 1.456 -1.607", "H 1.726 1.421 -0.078", "H -0.838 -0.862 2.541"], "saddle 3": ["N -1.510 1.876 -0.606", "B -0.273 1.928 0.094", "N 0.466 3.139 0.225", "N 0.273 0.687 0.674", "B 1.436 -0.415 -0.621", "N 2.475 0.534 -1.048", "N 0.404 -0.841 -1.624", "O 1.899 -1.409 0.275", "O -1.806 -1.331 1.834", "O -2.251 -1.194 -0.791", "O -0.064 -3.089 1.254", "H -1.909 2.675 -1.084", "H -2.000 0.999 -0.763", "H 0.190 4.009 -0.219", "H 1.360 3.187 0.699", "H 0.941 0.849 1.427", "H 2.168 1.280 -1.669", "H -0.436 0.032 1.015", "H 0.643 -1.748 -2.029", "H 0.306 -0.188 -2.402", "H -2.166 -1.249 0.208", "H 1.188 -2.019 0.581", "H -2.543 -1.695 2.344", "H -1.305 -1.082 -1.091", "H -0.794 -2.402 1.544", "H 3.039 0.941 -0.303", "H 0.269 -3.475 2.076"], "the products' complex": ["N -1.027 -2.414 -2.523", "B -0.474 -1.568 -1.514", "N 0.886 -1.746 -1.070", "N -1.271 -0.515 -0.921", "B 0.966 1.161 1.234", "N 2.241 0.524 0.959", "N 0.810 2.546 0.760", "O -0.061 0.493 1.796", "O -0.217 1.998 -1.864", "O 0.253 -2.129 1.847", "O -2.382 1.654 1.815", "H -0.488 -3.121 -3.010", "H -2.000 -2.375 -2.805", "H 1.382 -0.976 -0.621", "H 1.513 -2.344 -1.601", "H -1.012 -0.189 0.012", "H 2.478 -0.359 1.400", "H 3.062 1.057 0.687", "H 0.062 3.093 1.180", "H 1.644 3.117 0.638", "H -1.468 1.204 1.828", "H -0.628 1.121 -1.668", "H -2.280 -0.543 -1.042", "H 0.130 -1.127 1.877", "H 0.483 -2.281 0.909", "H 0.165 2.254 -0.986", "H -2.767 1.466 2.682"]}, "run_times": ["search by a learned potential (OrbMol-v2) plus a model of solvation (27 atoms): 620 s on 32 vCPUs (AMD EPYC).", "convergence of saddles, with the descents to their ends, by B3LYP-D4 in C-PCM water, in PySCF, 6 runs (27 atoms): 459 to 675 s each on 8 vCPUs (AMD EPYC, Intel Xeon).", "relaxation of the lowest candidates by B3LYP-D4 in C-PCM water, in PySCF, 6 runs (27 atoms): 62 to 456 s each on 8 vCPUs (AMD EPYC).", "vibrations by B3LYP-D4 in C-PCM water, in PySCF, 7 runs (27 atoms): 570 to 1,482 s each on 16 vCPUs (AMD EPYC, Intel Xeon).", "search by a learned potential (OrbMol-v2) plus a model of solvation, 2 runs (11 to 16 atoms): 234 to 298 s each on 16 vCPUs (AMD EPYC).", "relaxation of the lowest candidates by B3LYP-D4 in C-PCM water, in PySCF, 5 runs (3 to 16 atoms): 17 to 108 s each on 4 vCPUs (AMD EPYC, Intel Xeon).", "vibrations by B3LYP-D4 in C-PCM water, in PySCF, 5 runs (3 to 16 atoms): 7 to 451 s each on 4 vCPUs (AMD EPYC, Intel Xeon).", "search by a learned potential (OrbMol-v2) plus a model of solvation, 3 runs (3 to 10 atoms): 10 to 273 s each on 4 vCPUs (AMD EPYC, Intel Xeon).", "def2-TZVPD single points in PySCF, in four functionals in SMD water, and in ωB97M-V also in C-PCM and a vacuum, 12 runs (3 to 27 atoms): 18 to 1,001 s each on 4 vCPUs (AMD EPYC, Intel Xeon)."]}